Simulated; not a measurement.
{"material": "W2CoB2", "structure_type": "space group Immm", "space_group": "Immm (71)", "method": "Plane-wave PAW DFT, on a perfect, fully ordered crystal. r²SCAN, PBEsol and RPBE each relaxed it at 0 K within its space group, and searched its primitive cell for a lower electronic or magnetic state. Each keeps its own lattice. The main method is r²SCAN, whose lattice and moments any further method takes, with no such search. Spin–orbit coupling is left out unless it's named. The linearised Boltzmann equation was solved with harmonic phonons and their couplings from density-functional perturbation theory. It leaves out thermal expansion, anharmonicity, defects, and scattering by other electrons or by spins. A mean resistivity is that of the mean conductivity. A mean free path is the Fermi surface's ρλ over the resistivity, unless it's weighted by the current.", "lab_check": "This method missed its lab check. At room temperature the main method differed from the measured phonon-limited resistivities of 10 compounds by a factor of 1.6 on average (7 too low). Studies of one compound can differ by 70%. It differed from 16 less certain values, most of which include defects' resistance, by a factor of 1.9 on average (15 too low).", "conventional_cell_by_method": {"r²SCAN": {"a_A": 3.1673, "b_A": 4.5396, "c_A": 7.0655}, "PBEsol": {"a_A": 3.1613, "b_A": 4.5263, "c_A": 7.0481}, "RPBE": {"a_A": 3.1991, "b_A": 4.5897, "c_A": 7.1399}}, "primitive_cell_in_r²SCAN": {"vectors_A": [[-1.5836, 2.2698, 3.5327], [1.5836, -2.2698, 3.5327], [1.5836, 2.2698, -3.5327]], "fractional_sites": [["W", 0.2988, 0.2988, 0.0], ["W", 0.7012, 0.7012, 0.0], ["Co", 0.0, 0.5, 0.5], ["B", 0.2931, 0.0, 0.2931], ["B", 0.7069, 0.0, 0.7069]]}, "by_method": {"r²SCAN": {"resistivity_uohm_cm": {"295 K": {"along a": 17.9, "along b": 13.5, "along c": 24.9, "mean": 17.7}, "373 K": {"along a": 24.1, "along b": 18.0, "along c": 33.3, "mean": 23.6}, "673 K": {"along a": 47.4, "along b": 34.3, "along c": 64.5, "mean": 45.6}}, "at_295_K": {"mean_free_path_nm": {"along a": 5.76, "along b": 6.16, "along c": 5.94}, "current_weighted_mean_free_path_nm": {"along a": 6.06, "along b": 6.67, "along c": 6.36}}, "on_the_0_K_Fermi_surface": {"electron_phonon_coupling": 0.346, "transport_coupling": {"along a": 0.379, "along b": 0.403, "along c": 0.394}, "log_mean_phonon_meV": 29.0, "squared_plasma_energy_eV2": {"along a": 19.2, "along b": 26.7, "along c": 14.3}}}, "PBEsol": {"resistivity_uohm_cm": {"295 K": {"along a": 17.2, "along b": 13.2, "along c": 23.2, "mean": 16.9}, "373 K": {"along a": 23.2, "along b": 17.6, "along c": 31.0, "mean": 22.7}, "673 K": {"along a": 45.8, "along b": 33.6, "along c": 60.7, "mean": 44.1}}, "at_295_K": {"mean_free_path_nm": {"along a": 6.06, "along b": 6.53, "along c": 6.3}, "current_weighted_mean_free_path_nm": {"along a": 6.37, "along b": 7.06, "along c": 6.73}}, "on_the_0_K_Fermi_surface": {"electron_phonon_coupling": 0.311, "transport_coupling": {"along a": 0.342, "along b": 0.362, "along c": 0.353}, "log_mean_phonon_meV": 29.0, "squared_plasma_energy_eV2": {"along a": 18.5, "along b": 25.1, "along c": 14.1}}}, "RPBE": {"resistivity_uohm_cm": {"295 K": {"along a": 19.3, "along b": 14.5, "along c": 26.3, "mean": 18.9}, "373 K": {"along a": 25.9, "along b": 19.3, "along c": 35.1, "mean": 25.2}, "673 K": {"along a": 51.5, "along b": 36.6, "along c": 68.4, "mean": 48.9}}, "at_295_K": {"mean_free_path_nm": {"along a": 5.64, "along b": 6.09, "along c": 5.87}, "current_weighted_mean_free_path_nm": {"along a": 5.93, "along b": 6.58, "along c": 6.26}}, "on_the_0_K_Fermi_surface": {"electron_phonon_coupling": 0.32, "transport_coupling": {"along a": 0.356, "along b": 0.381, "along c": 0.371}, "log_mean_phonon_meV": 27.7, "squared_plasma_energy_eV2": {"along a": 16.8, "along b": 23.3, "along c": 12.8}}}, "r²SCAN with spin–orbit coupling": {"resistivity_uohm_cm": {"295 K": {"along a": 20.5, "along b": 15.7, "along c": 27.7, "mean": 20.2}, "373 K": {"along a": 27.6, "along b": 20.8, "along c": 37.1, "mean": 27.0}, "673 K": {"along a": 53.5, "along b": 39.2, "along c": 72.2, "mean": 51.7}}, "at_295_K": {"mean_free_path_nm": {"along a": 5.25, "along b": 5.58, "along c": 5.48}, "current_weighted_mean_free_path_nm": {"along a": 5.57, "along b": 6.07, "along c": 5.95}}, "on_the_0_K_Fermi_surface": {"electron_phonon_coupling": 0.341, "transport_coupling": {"along a": 0.371, "along b": 0.391, "along c": 0.382}, "log_mean_phonon_meV": 29.1, "squared_plasma_energy_eV2": {"along a": 16.8, "along b": 23.0, "along c": 13.0}}}}, "mean_resistivity_at_295_K": {"range_across_methods_as_percent_of_their_mean": 18.0, "over_copper's_in_the_same_functional": {"r²SCAN": 10.7, "PBEsol": 10.4, "RPBE": 10.1, "r²SCAN with spin–orbit coupling": 12.2}}, "convergence_in_r²SCAN_at_295_K": {"meshes": {"electrons": [25, 25, 25], "phonons": [5, 5, 5], "scattering": [20, 20, 20]}, "compared_with": {"electrons": [35, 35, 35], "phonons": [7, 7, 7], "scattering": [28, 28, 28]}, "largest_change_of_the_resistivity_along_an_axis_percent": 0.0}, "run_times": ["r²SCAN relaxation of the crystal, with a search for lower electronic states, in the DFT code (5 atoms): 752 s on 32 vCPUs (AMD EPYC 9755).", "PBEsol relaxation of the crystal, with a search for lower electronic states, in the DFT code (5 atoms): 427 s on 32 vCPUs (Intel Xeon).", "RPBE relaxation of the crystal, with a search for lower electronic states, in the DFT code (5 atoms): 521 s on 32 vCPUs (Intel Xeon).", "r²SCAN phonons and phonon-limited resistivity, in the DFT code, 3 runs (5 atoms): 339 to 1,955 s each on one H100.", "PBEsol phonons and phonon-limited resistivity, in the DFT code, 2 runs (5 atoms): 137 to 147 s each on one H100.", "RPBE phonons and phonon-limited resistivity, in the DFT code, 2 runs (5 atoms): 147 s each on one H100.", "r²SCAN with spin–orbit coupling phonons and phonon-limited resistivity, in the DFT code, 2 runs (5 atoms): 2,229 to 2,359 s each on one H100."]}